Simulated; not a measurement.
{"formula": "Ba2PdZn", "space_group": "R3m", "property": "one free layer's structure and bands, and the energy to peel it off the crystal", "method": {"name": "r²SCAN+rVV10", "program": "dft", "known_error": "In our tests its exfoliation energies lay within the wide scatter of measurements for three crystals and 35% under the one measurement for a fourth, and of gapless layers only graphene has been compared, whose work function it put 0.3 eV too low."}, "notes": ["Those differ slightly, which adds to the error of any difference between the runs, and can by itself fail a check.", "The layer's values leave out spin–orbit coupling.", "The layer was relaxed with about 14 Å of vacuum between its images, keeping its symmetry, and wasn't tested for distortions or unstable vibrations. Its cell is converged to about 0.3% by its stress, with any steps made between relaxations in fixed cells.", "The space group and the ground state are the bulk crystal's, as are the sizes of the errors in the later notes, though their warnings about the method hold for the layer too."], "caution": "Some of these results are doubtful; see the notes after them.", "values": {"exfoliation_energy_meV_per_Å2": 37.2, "exfoliation_energy_meV_per_atom": 165, "layer_band_gap_eV": 0.0, "layer_states_at_fermi_level_per_eV_per_atom": 0.93, "layer_work_function_eV": 2.77, "layer_magnetic_order": "none", "layer_thickness_between_outermost_nuclei_Å": 4.2, "layer_strain_when_freed_percent": 0.0, "layer_spacing_in_the_crystal_Å": 8.36, "shortest_contact_between_layers_Å": 4.88}, "structure": {"free_layer": {"layer_group_in_its_standard_setting": "p-6m2", "cell": {"a": 4.526, "b": 4.526, "gamma": 120.0}, "columns": ["element", "x", "y", "height_Å"], "atoms": [["Ba", 0.0, 0.0, -2.098], ["Ba", 0.0, 0.0, 2.098], ["Pd", 0.3333, 0.6667, 0.0], ["Zn", 0.6667, 0.3333, 0.0]], "relaxed_in": "r²SCAN+rVV10"}, "bulk_crystal": {"cell": {"a": 4.526, "c": 25.077}, "sites": [["Ba", "3a", 0, 0, 0], ["Ba", "3a", 0, 0, 0.169], ["Pd", "3a", 0, 0, 0.4174], ["Zn", "3a", 0, 0, 0.7512]], "relaxed_in": "r²SCAN+rVV10", "starting_structure": "a calculated one from the Open Quantum Materials Database"}}, "ground_state": {"method": "r²SCAN+rVV10", "program": "dft", "energy_above_hull_meV_per_atom": 0, "magnetic_order": "none"}, "notes_on_the_results": {"notes": ["The shortest contact between the crystal's layers is Ba–Ba, which may be partly a chemical bond, unlike those in the van der Waals crystals of our tests."]}, "run_times": {"this_property": ["r²SCAN+rVV10 single point (4 atoms, 1,152 k-points): 45 s on 4 vCPUs (AMD EPYC).", "r²SCAN+rVV10 single point (4 atoms, 1,152 k-points): 29 s on 16 vCPUs (AMD EPYC).", "r²SCAN+rVV10 single point, 4 runs (4 atoms, 144 k-points, cell with vacuum): from 21 s to 3.1 min (spin-polarised) on 4 vCPUs (AMD EPYC), summing to 6.0 min.", "r²SCAN+rVV10 relaxation in a fixed cell (4 atoms, 144 k-points, cell with vacuum, 3 steps): 68 s on 4 vCPUs (AMD EPYC).", "r²SCAN+rVV10 single point with band energies (4 atoms, 144 k-points, bands at 90 k-points, cell with vacuum): 41 s on 4 vCPUs (AMD EPYC).", "Together these used 42 vCPU-minutes."]}}